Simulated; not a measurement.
{"formula": "LaYRhGe", "space_group": "Amm2", "property": "relaxed structure and formation energy", "method": {"name": "r²SCAN", "program": "dft", "known_error": "On alloys and other crystals with few anions or none in our tests, it missed measured formation enthalpies by 0.05 eV per atom and volumes by 1.5% on average. Its competing phases and elements may have used any of our builds. Put on one zero, their energies agreed within 0.13 meV per atom in nine of ten, but about one magnetic run in fifty ended in another state."}, "notes": ["A learned potential took the relaxation's first steps, and DFT finished it. No distortion of lower symmetry was looked for, except any that an order of spins or orbitals brings, so the crystal may be unstable against one.", "The hull is built from a list of measured and predicted phases of these elements, in the same method. Most of those were relaxed by a learned potential and then loosely by DFT, which in a few left the potential's cell as it was.", "In our tests the cohesive energies of 22 transition metals missed by 0.4 eV per atom on average, and a compound carries its elements' errors in proportion.", "The states at the Fermi level are averaged over about 0.1 eV.", "The formation energy is relative to double hcp La, hcp Y (ferromagnetic in r²SCAN, unlike the real metal; the moments lower that metal by about 40 meV per Y atom), fcc Rh and diamond Ge.", "Our list of phases has no other structure of this formula, so none was compared."], "structure": {"cell": {"a": 4.422, "b": 4.427, "c": 9.8}, "sites": [["La", "2a", 0, 0, 0], ["Y", "2b", 0.5, 0, 0.2911], ["Rh", "2a", 0, 0, 0.7411], ["Ge", "2b", 0.5, 0, 0.5953]], "relaxed_in": "r²SCAN", "before_relaxation": {"source": "a calculated one from the Alexandria database", "space_group": "Amm2", "cell": {"a": 4.381, "b": 4.367, "c": 10.069}, "sites": [["La", "2a", 0, 0, 0], ["Y", "2b", 0.5, 0, 0.2872], ["Rh", "2a", 0, 0, 0.7336], ["Ge", "2b", 0.5, 0, 0.5873]]}}, "values": {"formation_energy_eV_per_atom": -0.895, "energy_above_hull_meV_per_atom": 56, "cohesive_energy_eV_per_atom": 5.24, "band_gap_eV": 0.0, "states_at_fermi_level_per_eV_per_atom": 0.64, "unenhanced_sommerfeld_coefficient_mJ_per_K2_per_mol_of_atoms": 1.51, "density_g_per_cm3": 6.98, "volume_Å3_per_atom": 23.98, "magnetic_order": "none", "dimensions_of_bonding": 3, "is_polar": true, "nearest_neighbours_Å": {"La–Rh": 2.54, "Rh–Ge": 2.63, "Y–Ge": 2.93}, "neighbours": {"La": "3 Rh (1 at 2.54 and 2 at 3.24 Å), 4 Ge at 3.27 Å and 6 Y (2 at 3.61 and 4 at 3.74 Å)", "Y": "3 Ge (2 at 2.93 and 1 at 2.98 Å), 4 Rh at 3.17 Å and 6 La (2 at 3.61 and 4 at 3.74 Å)", "Rh": "3 La (1 at 2.54 and 2 at 3.24 Å), 2 Ge at 2.63 Å and 4 Y at 3.17 Å", "Ge": "2 Rh at 2.63 Å (114° apart), 3 Y (2 at 2.93 and 1 at 2.98 Å) and 4 La at 3.27 Å"}, "lowest_mixture_of_other_formulas": [{"formula": "La4Ge3", "space_group": "I-43d", "share_of_atoms": 0.438, "formation_energy_eV_per_atom": -0.974, "structure_is_by_analogy": true}, {"formula": "YRh", "space_group": "Pm-3m", "share_of_atoms": 0.333, "formation_energy_eV_per_atom": -0.874, "structure_is_from": "the Materials Project"}, {"formula": "Y4Rh4Ge3", "space_group": "C2/c", "share_of_atoms": 0.229, "formation_energy_eV_per_atom": -1.022, "structure_is_by_analogy": true}], "energy_above_that_mixture_meV_per_atom": 56}, "notes_on_the_results": {"notes": ["No lower state came from starting with parallel or opposed spins. The first, coarse run had moments, which died in the relaxation."]}, "run_times": {"relaxation_and_ground_state": ["The learned potential PET-MAD, first guess at the structure, which DFT may not use (4 atoms): 16 s on 4 vCPUs (AMD EPYC).", "r²SCAN single point, 10 runs: from 8 s (4 atoms, 320 k-points, light settings) to 26 s (8 atoms, 160 k-points, spin-polarised, light settings) on 4 vCPUs (AMD EPYC), summing to 2.5 min.", "r²SCAN single point, 2 runs (8 atoms, 192 k-points, spin-polarised, light settings): 14 to 18 s each on 16 vCPUs (AMD EPYC).", "r²SCAN relaxation, 2 runs (4 atoms): 23 s (2,200 k-points, 5 steps) and 26 s (420 k-points, spin-polarised, 7 steps) on 16 vCPUs (AMD EPYC).", "r²SCAN single point with band energies (4 atoms, 504 k-points, bands at 370 k-points): 21 s on 4 vCPUs (AMD EPYC).", "Together these used 34 vCPU-minutes."]}}